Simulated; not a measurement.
{"property": "core-level binding energies and their shifts (XPS)", "surface": "bare monoclinic ZrO₂(-111)", "species": "CoCp(CO)2 (dicarbonyl(cyclopentadienyl)cobalt), adsorbed whole. 2 of its O are each bonded to 1 Zr of the surface; 1 of its C is bonded to 1 O of the surface; its Co is bonded to 1 Zr of the surface.", "structure_from": "r²SCAN+rVV10 in our DFT code relaxed it, after a search with a learned potential. It's the lowest structure found in which the adsorbate stays whole, and its reactions, which may lead lower, weren't searched for. In that functional it lies at -1.53 eV from the clean slab and the free adsorbate.", "series": ["Core levels after adsorption of compounds of Co on bare monoclinic ZrO₂(-111), changing the ligands", "Core levels after adsorption of CoCp(CO)2 on bare oxides, changing the oxide", "Core levels after adsorption of CoCp(CO)2 on monoclinic ZrO₂(-111), changing how the surface is ended"], "slab": "The slab was cut from the bulk crystal, with 3 trilayers, of which the lowest is held. Its back is bare and relaxed. Here its cell has 74 O, 36 Zr, Co, 7 C and 5 H in all, on 1.33 nm², which makes 0.75 of the added species per nm².", "definition": "A binding energy is the energy that takes one electron out of that atom's core shell, with the other electrons relaxed and the nuclei held, as in the main line of an X-ray photoelectron spectrum (XPS). It counts from the clean face's vacuum level, with the substrate's own lines held where they are on the clean face, as spectra are aligned in practice. A measured spectrum counts from the sample's Fermi level, and so lies several eV lower, so it's the distances between the lines here, the substrate's included, that compare with one. A shift is this line less the other, so that a positive one is a higher binding energy. Its initial-state part is the change in the depth of the shell's Kohn–Sham level without a hole, and its final-state part is the rest, which is negative where the hole is better screened. Satellites, multiplets and vibrations are left out.", "method": "Plane-wave PAW DFT in VASP 6.6.1, in r²SCAN, HSE06 and PBEsol, all on that one structure, with a cutoff of 450 eV, real-space projectors, Gaussian smearing of 0.05 eV, the Γ point, and the Coulomb kernel cut off across the vacuum. The PAW files are O, Zr_sv, Co, C and H. Each energy is the difference of two self-consistent total energies, with and without the hole (ΔSCF). The hole is spherical and has no spin, and the rest of the core is frozen. The runs have no spin. The electron leaves the slab. Our own classical correction turns the thin slab, with a hole in every cell, into a thick solid with one hole. It treats the hole as a charge in a layered dielectric (after Komsa and Pasquarello, Phys. Rev. Lett. 110, 095505, 2013), whose permittivity is the slab's own answer to a field in r²SCAN. With a hole the bands' fillings are held, with few or no empty bands, so VASP's warnings of too few bands and of their order are expected. The energy is minimised until a step gains under 3 meV, or for at most 16 steps (twice, if those still gain over 30), in PBEsol from the ground state's orbitals, and then in each other functional from the last one's. That aims at the state which grows out of the ground state, though where the hole pulls an empty level down, electrons can drift into it. Charges are Bader's, from critic2, and count the hole's own. They're only a rough guide to a shift, since a hole makes its atom's basin swell, and the border between two atoms of one element moves easily. So a species' gain of Bader electrons overstates what the hole draws from the slab, most of all where its atom is bonded to the surface. A bond here is a distance within about 0.4 Å of the sum of two covalent radii.", "scale": "The calculation gives only differences, so each functional is made to match one measured line of each element, which no shift depends on: Co 2p3/2 at 778.06 eV from the Fermi level in CoTe₂ (as given by Shelke et al., 2025), with HSE06 made to match r²SCAN on CoCp(CO)2 gas instead; O 1s at 539.9 eV in H2O gas (as given by Ozaki et al., 2016); C 1s at 290.84 eV in CH4 gas (as given by Wang and Chong, 2025); Zr 3d5/2 at 178.8 eV from the Fermi level in zirconium (as given by the X-Ray Data Booklet), with HSE06 made to match r²SCAN on ZrCl4 gas instead. ", "known_errors": "Our lab check was on OH, water and small molecules on oxides, half of them on TiO₂. r²SCAN missed 14 measured shifts between two lines of one element in one sample by 0.30 eV on average, or 11% of their mean size (HSE06 by 0.31 eV and PBEsol by 0.29 eV), and by 1.1 at most, and had the right sign in 14 of the 14 of 0.2 eV or more. It missed 4 distances between lines of unlike elements by 0.34 eV on average, or 0.16% (HSE06 by 0.26 eV and PBEsol by 0.53 eV), and by 0.5 at most. That met our own marks. It had no case like this one, with such a species on this sort of substrate, so these values' errors may be larger. A transition metal's own line in a compound is less sure: r²SCAN missed 6 measured shifts of Ti, Cr, Fe and Co between gases by 0.45 eV on average, or 18% (HSE06 by 0.30 eV). The scale of Co and Zr is set in a metallic crystal, and carries over to other materials less well. On such scales r²SCAN's binding energies of gases were off from measurements by -0.1 to +0.1 eV for Sn, -1.2 to -0.3 eV for Ti, -1.1 to -0.3 eV for Cr, +0.3 to +0.4 eV for Fe and +0.2 to +0.9 eV for Co (at most 0.3%), and no other element was tested. A distance between such a line and another element's has that error too, and shifts between like compounds should be surer. On the molecules by which we chose the PAW files, r²SCAN's shifts differed on average from those of all-electron PySCF, whose whole core relaxes, by 0.04 eV for Co (5%; 2 molecules; 0.17 eV in the final-state part alone), 0.03 eV for O (2%; 8 molecules; 0.05 eV in the final-state part alone), 0.05 eV for C (1%; 10 molecules; 0.03 eV in the final-state part alone) and 0.05 eV for Zr (2%; 4 molecules; 0.05 eV in the final-state part alone). In tests on a few insulators and semiconductors, a line moved by 0.03 eV on average and 0.16 at most with the holes twice as far apart, at the same coverage (21 holes, in PBEsol); by 0.03 eV on average and 0.10 at most with a thicker slab (9 holes, in PBEsol); by 0.01 eV on average and 0.08 at most with a finer k-mesh (15 holes, in PBEsol); by 0.03 eV on average and 0.13 at most with a cutoff of 600 eV and exact projectors (9 holes, in r²SCAN). Between our thin slabs of one compound, the distance of the substrate's own lines from each other varies by up to about 0.4 eV (0.7 in SrTiO₃). No shift of a surface species from a free molecule was checked against measurements, and such a one also has the error of the face's vacuum level. The lines are for this coverage, and include the field of the species in the other cells. In three PBEsol tests outside metals, a quarter of the coverage moved a line by 0.14 to 0.37 eV, or 14 to 27% of the species' change to the vacuum level. A line also depends on its structure: bonds 0.02 Å shorter moved one molecule's Hf 4f by 0.22 eV.", "substrate": {"about": "Its own lines are of a hole on one atom near the clean slab's middle, which is only 4 Å under its outermost atoms, moved by their initial-state shifts to the mean of that element's atoms there.", "binding_energy_eV": {"Zr 3d5/2": {"r²SCAN": 186.73, "HSE06": 186.76, "PBEsol": 186.43}, "O 1s": {"r²SCAN": 535.15, "HSE06": 535.18, "PBEsol": 535.34}}, "standard_deviation_of_those_atoms'_levels_in_r²SCAN_eV": {"Zr": 0.09, "O": 0.29}, "electronic_permittivity_in_the_slab's_middle_in_r²SCAN": 4.9, "change_of_the_vacuum_level_from_the_clean_face's_in_r²SCAN_eV": -0.18}, "lines": [{"line": "Co 2p3/2", "atom": "Co1", "which_is": "Co in CoCp(CO)2, bonded to 7 C, and to Zr of the surface", "atoms_like_it_with_itself": 1, "bond_lengths_ang": {"C": "1.66 to 2.11", "surface Zr": [3.34]}, "height_over_the_clean_face's_outermost_heavy_atom_ang": 1.9, "binding_energy_eV": {"r²SCAN": 785.13, "HSE06": 785.17, "PBEsol": 785.05}, "shifts": [{"from": "free CoCp(CO)2's Co bonded to 7 C", "eV": {"r²SCAN": -1.34, "HSE06": -1.3, "PBEsol": -1.38}, "initial-state_part_in_r²SCAN_eV": 0.14, "final-state_part_in_r²SCAN_eV": -1.48}], "in_r²SCAN": {"bader_charge_without_and_with_the_hole_e": [0.51, 0.41], "species'_gain_of_bader_electrons_with_the_hole": 0.26, "correction_for_the_hole's_images_already_included_eV": 2.6}}, {"line": "O 1s", "atom": "O2", "which_is": "O in CoCp(CO)2, bonded to C, and to Zr of the surface", "atoms_like_it_with_itself": 1, "bond_lengths_ang": {"C": [1.29], "surface Zr": [2.16]}, "height_over_the_clean_face's_outermost_heavy_atom_ang": 1.2, "binding_energy_eV": {"r²SCAN": 536.02, "HSE06": 536.04, "PBEsol": 536.16}, "shifts": [{"from": "the substrate's own line", "eV": {"r²SCAN": 0.88, "HSE06": 0.86, "PBEsol": 0.82}, "initial-state_part_in_r²SCAN_eV": 0.26, "final-state_part_in_r²SCAN_eV": 0.62}, {"from": "free CoCp(CO)2's O bonded to C", "eV": {"r²SCAN": -3.01, "HSE06": -3.07, "PBEsol": -2.93}, "initial-state_part_in_r²SCAN_eV": -1.51, "final-state_part_in_r²SCAN_eV": -1.5}], "in_r²SCAN": {"bader_charge_without_and_with_the_hole_e": [-1.23, -0.74], "species'_gain_of_bader_electrons_with_the_hole": 0.3, "correction_for_the_hole's_images_already_included_eV": 2.54}}, {"line": "O 1s", "atom": "O3", "which_is": "O in CoCp(CO)2, bonded to C, and to Zr of the surface", "atoms_like_it_with_itself": 1, "bond_lengths_ang": {"C": [1.19], "surface Zr": [2.37]}, "height_over_the_clean_face's_outermost_heavy_atom_ang": 0.8, "binding_energy_eV": {"r²SCAN": 538.02, "HSE06": 538.01, "PBEsol": 538.04}, "shifts": [{"from": "the substrate's own line", "eV": {"r²SCAN": 2.87, "HSE06": 2.83, "PBEsol": 2.7}, "initial-state_part_in_r²SCAN_eV": 2.17, "final-state_part_in_r²SCAN_eV": 0.7}, {"from": "free CoCp(CO)2's O bonded to C", "eV": {"r²SCAN": -1.0, "HSE06": -1.09, "PBEsol": -1.04}, "initial-state_part_in_r²SCAN_eV": 0.42, "final-state_part_in_r²SCAN_eV": -1.42}], "in_r²SCAN": {"bader_charge_without_and_with_the_hole_e": [-1.27, -0.77], "species'_gain_of_bader_electrons_with_the_hole": 0.21, "correction_for_the_hole's_images_already_included_eV": 2.58}}, {"line": "C 1s", "atom": "C4", "which_is": "C in CoCp(CO)2, bonded to O and Co, and to O of the surface", "atoms_like_it_with_itself": 1, "bond_lengths_ang": {"O": [1.29], "Co": [1.85], "surface O": [1.34]}, "height_over_the_clean_face's_outermost_heavy_atom_ang": 1.1, "binding_energy_eV": {"r²SCAN": 291.92, "HSE06": 292.23, "PBEsol": 291.98}, "shifts": [{"from": "free CoCp(CO)2's C bonded to O and Co", "eV": {"r²SCAN": -0.91, "HSE06": -1.0, "PBEsol": -0.89}, "initial-state_part_in_r²SCAN_eV": 0.77, "final-state_part_in_r²SCAN_eV": -1.68}], "in_r²SCAN": {"bader_charge_without_and_with_the_hole_e": [1.28, 0.36], "species'_gain_of_bader_electrons_with_the_hole": 0.71, "correction_for_the_hole's_images_already_included_eV": 2.6}}, {"line": "C 1s", "atom": "C5", "which_is": "C in CoCp(CO)2, bonded to O and Co", "atoms_like_it_with_itself": 1, "bond_lengths_ang": {"O": [1.19], "Co": [1.66]}, "height_over_the_clean_face's_outermost_heavy_atom_ang": 1.3, "binding_energy_eV": {"r²SCAN": 291.41, "HSE06": 291.76, "PBEsol": 291.45}, "shifts": [{"from": "free CoCp(CO)2's C bonded to O and Co", "eV": {"r²SCAN": -1.41, "HSE06": -1.46, "PBEsol": -1.41}, "initial-state_part_in_r²SCAN_eV": 0.29, "final-state_part_in_r²SCAN_eV": -1.7}], "in_r²SCAN": {"bader_charge_without_and_with_the_hole_e": [0.8, 0.2], "species'_gain_of_bader_electrons_with_the_hole": 0.24, "correction_for_the_hole's_images_already_included_eV": 2.64}}, {"line": "C 1s", "atom": "C6", "which_is": "C in CoCp(CO)2, bonded to H, 2 C and Co", "atoms_like_it_with_itself": 5, "bond_lengths_ang": {"H": [1.08], "C": [1.41, 1.43], "Co": [2.08]}, "height_over_the_clean_face's_outermost_heavy_atom_ang": 3.7, "binding_energy_eV": {"r²SCAN": 289.59, "HSE06": 289.58, "PBEsol": 289.69}, "shifts": [{"from": "free CoCp(CO)2's C bonded to H, 2 C and Co", "eV": {"r²SCAN": -1.32, "HSE06": -1.29, "PBEsol": -1.33}, "initial-state_part_in_r²SCAN_eV": -0.17, "final-state_part_in_r²SCAN_eV": -1.15}], "in_r²SCAN": {"bader_charge_without_and_with_the_hole_e": [-0.14, -1.23], "species'_gain_of_bader_electrons_with_the_hole": 0.2, "range_of_the_like_atoms'_initial-state_shifts_from_this_one_eV": [-0.03, 0.1], "correction_for_the_hole's_images_already_included_eV": 2.79}}, {"line": "Zr 3d5/2", "atom": "Zr7", "which_is": "surface Zr bonded to 6 O, and to O of the species", "atoms_like_it_with_itself": 2, "bond_lengths_ang": {"O": [2.07, 2.1, 2.16, 2.16, 2.29, 2.36], "species O": [2.16]}, "height_over_the_clean_face's_outermost_heavy_atom_ang": -0.9, "doubt": "Its energy was slow to settle, probably as electrons drifted into a level that the hole pulls down. So every functional's value may include some or all of that transfer, and a measured line may be split, or lie higher. ", "binding_energy_eV": {"r²SCAN": 186.69, "HSE06": 186.77, "PBEsol": 186.38}, "shifts": [{"from": "the substrate's own line", "eV": {"r²SCAN": -0.04, "HSE06": 0.01, "PBEsol": -0.04}, "initial-state_part_in_r²SCAN_eV": -0.01, "final-state_part_in_r²SCAN_eV": -0.03}], "in_r²SCAN": {"bader_charge_without_and_with_the_hole_e": [2.65, 2.67], "correction_for_the_hole's_images_already_included_eV": 2.34}}, {"line": "O 1s", "atom": "O8", "which_is": "surface O bonded to 2 Zr, and to C of the species", "atoms_like_it_with_itself": 1, "bond_lengths_ang": {"Zr": [2.14, 2.36], "species C": [1.34]}, "height_over_the_clean_face's_outermost_heavy_atom_ang": 0.1, "binding_energy_eV": {"r²SCAN": 536.37, "HSE06": 536.38, "PBEsol": 536.5}, "shifts": [{"from": "the substrate's own line", "eV": {"r²SCAN": 1.22, "HSE06": 1.2, "PBEsol": 1.17}, "initial-state_part_in_r²SCAN_eV": 0.71, "final-state_part_in_r²SCAN_eV": 0.51}], "in_r²SCAN": {"bader_charge_without_and_with_the_hole_e": [-1.29, -0.78], "correction_for_the_hole's_images_already_included_eV": 2.45}}, {"line": "Zr 3d5/2", "atom": "Zr9", "which_is": "surface Zr bonded to 6 O, and to Co of the species", "atoms_like_it_with_itself": 1, "bond_lengths_ang": {"O": [2.08, 2.1, 2.12, 2.16, 2.19, 2.27], "species Co": [3.34]}, "height_over_the_clean_face's_outermost_heavy_atom_ang": -1.1, "doubt": "Its energy was slow to settle, probably as electrons drifted into a level that the hole pulls down. So every functional's value may include some or all of that transfer, and a measured line may be split, or lie higher. ", "binding_energy_eV": {"r²SCAN": 186.65, "HSE06": 186.71, "PBEsol": 186.36}, "shifts": [{"from": "the substrate's own line", "eV": {"r²SCAN": -0.08, "HSE06": -0.05, "PBEsol": -0.06}, "initial-state_part_in_r²SCAN_eV": 0.08, "final-state_part_in_r²SCAN_eV": -0.16}], "in_r²SCAN": {"bader_charge_without_and_with_the_hole_e": [2.62, 2.58], "correction_for_the_hole's_images_already_included_eV": 2.33}}], "agreement_of_the_functionals": {"shifts_whose_sign_they_agree_on": 9, "shifts_whose_sign_they_disagree_on": 0, "other_shifts_within_0.1_eV_of_zero_in_one_or_more": 2, "their_mean_span": "0.08 eV, or 6% of the shifts' mean size"}, "clean_face's_top_atoms'_binding_energies_in_r²SCAN_eV": ["O bonded to 2 Zr, 0.0 Å deep: 534.21", "Zr bonded to 6 O, 1.4 Å deep: 186.75", "O bonded to 3 Zr, 0.4 Å deep: 534.88", "Zr bonded to 7 O, 1.4 Å deep: 186.50", "O bonded to 4 Zr, 2.1 Å deep: 535.05", "O bonded to 3 Zr, 0.9 Å deep: 534.73", "O bonded to 3 Zr, 2.5 Å deep: 534.99"], "structure": {"about": "In Å, with z along the outward normal. The atoms with lines are numbered, and the rest of the species and the slab's nearest atoms follow.", "cell_ang": [[11.97, 0.0, 0.0], [-4.981, 11.115, 0.0], [0.0, 0.0, 24.0]], "atoms": ["Co1 0.00 0.00 0.00", "O2 -0.44 2.64 -0.73", "O3 2.26 -1.29 -1.14", "C4 0.32 1.61 -0.86", "C5 1.31 -0.76 -0.67", "C6 -0.84 0.68 1.78", "Zr7 -0.48 3.10 -2.84", "O8 1.23 1.83 -1.81", "Zr9 -0.99 -0.92 -3.06", "C -0.93 -1.50 1.09", "C -0.28 -0.60 1.98", "C -1.85 0.57 0.77", "C -1.92 -0.78 0.35", "H -0.71 -2.55 0.98", "H 0.52 -0.85 2.65", "H -0.54 1.60 2.27", "H -2.41 1.39 0.37", "H -2.62 -1.20 -0.36", "O 0.62 2.27 -4.38", "O -0.99 -1.37 -5.08", "O 1.00 -0.36 -3.44", "O 0.95 4.63 -2.82", "O -2.19 -2.54 -2.40", "Zr 2.34 1.19 -3.53", "O -2.24 3.14 -4.08", "O -1.60 1.11 -2.65", "O -1.53 4.95 -2.43", "O 0.27 -2.71 -2.85", "O -3.06 -0.53 -3.89", "Zr 2.19 -2.20 -3.32", "O -0.81 8.46 -2.58", "O -5.12 -1.62 -1.94", "O 4.13 1.18 -2.42", "O 3.28 3.17 -3.90", "O 3.44 -0.62 -4.09", "Zr -0.30 6.47 -3.11", "Zr -2.69 -0.45 -5.99", "Zr -4.04 -2.44 -3.39", "Zr -3.49 1.50 -3.41", "Zr -1.04 -4.38 -2.85", "Zr -6.65 -0.74 -2.82", "Zr -3.42 5.02 -3.39"]}, "run_times": ["the ground state of a slab in VASP, in PBEsol and then r²SCAN and then HSE06, with its answer to a field (123 atoms): 6,040 s on 16 vCPUs (AMD EPYC).", "a core hole of a slab in VASP, in PBEsol and then r²SCAN and then HSE06, 9 runs (123 atoms): 1,589 to 2,399 s each on 16 vCPUs (AMD EPYC, Intel Xeon)."]}